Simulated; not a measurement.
{"formula": "Sc4O4S3", "space_group": "Amm2", "property": "refractive index and optical absorption", "method": {"name": "r²SCAN by independent particles, moved to HSE06's gap, without excitons, local fields, phonons or spin–orbit coupling", "program": "dft", "known_error": "In our tests on 54 crystals with direct gaps over 1.2 eV, it missed the refractive index measured below the gap by 3% on average, while Abbe numbers were about a quarter too high, and absorption near the edge was often only half the measured."}, "notes": ["Local fields, which are strong in a molecule or a molecular ion, would lower the index most along its bonds, and can halve the birefringence.", "The onsets share the error of HSE06's gap. In our tests on 150 semiconductors to which it gave 1 to 4 eV, HSE06 missed the measured gap by 0.3 eV on average, and was up to about 1 eV too narrow in ionic ones.", "Coordinates of k are in the reciprocal axes of the conventional cell.", "The remaining notes are on the crystal's structure and ground state.", "The gap in r²SCAN is typically 20 to 30% too narrow, by our tests."], "structure": {"cell": {"a": 7.825, "b": 3.513, "c": 11.323}, "sites": [["Sc", "2a", 0, 0, 0], ["Sc", "2b", 0.5, 0, 0.0134], ["Sc", "4c", 0.2381, 0, 0.677], ["O", "2a", 0, 0, 0.5928], ["O", "2b", 0.5, 0, 0.6139], ["O", "4c", 0.2459, 0, 0.0767], ["S", "2a", 0, 0, 0.3191], ["S", "4c", 0.3642, 0, 0.3436]], "relaxed_in": "r²SCAN", "starting_structure": "a calculated one from the Alexandria database"}, "values": {"refractive_index_at_long_wavelengths": 2.55, "electronic_permittivity": 6.52, "refractive_index_at_589_nm": 2.73, "refractive_index_at_589_nm_by_polarisation": {"along a": 3.21, "along b": 2.55, "along c": 2.38}, "birefringence_at_long_wavelengths": 0.617, "birefringence_at_589_nm": 0.828, "abbe_number": null, "onset_of_direct_absorption_at_1_per_μm_eV": 3.44, "onset_above_band_gap_eV": 0.85, "onset_of_direct_absorption_at_10_per_μm_eV": 3.5, "direct_absorption_at_589_nm_per_μm": 0, "efficiency_of_an_ideal_solar_cell_0.5_μm_thick_by_direct_absorption_percent": 1.7}, "ground_state": {"method": "r²SCAN", "program": "dft", "energy_above_hull_meV_per_atom": 52, "magnetic_order": "none"}, "notes_on_the_results": {"notes": ["Every transition is moved up by 0.66 eV, which makes the least direct gap 2.59 eV, as in HSE06. That is also its band gap.", "The transition across r²SCAN's least direct gap, at the zone-boundary point k = (0.5, 0, 0), is weak: its Kane energy 2|p|²/m is 0.03 eV, as a mean over polarisations (0.00 along a, 0.09 along b and 0.00 along c). The first transition at that point whose mean Kane energy is 1 eV or more lies 0.88 eV higher.", "Direct absorption that is under 1 per μm, but can still matter in a thick piece, begins at the least direct gap of 2.59 eV.", "Some polarisation reaches 1 per μm at 3.43 eV, and at 3.54 eV all of them do, a spread of 0.11 eV. By axis, it is first reached at 3.44 eV along a, 3.43 eV along b and 3.54 eV along c.", "Up to 10 eV, the mean ε₂, smoothed by 0.1 eV, has peaks of 12 at 3.7 eV and 7.7 at 6.0 eV.", "The mean index rises by 0.1687 from 656 to 486 nm, for an Abbe number of 10.3, which doesn't count, since the crystal absorbs at or near those wavelengths.", "Sunlight (AM1.5G) offers 5.2 mA/cm² above the band gap of 2.59 eV, of which a film 500 nm thick on a mirror, with no reflection at its front, absorbs 0.8. With only the radiative loss of a perfect absorber with that gap, a film's efficiency would be 1.7%."]}, "run_times": {"this_property": ["HSE06 single point with band energies (11 atoms, 81 k-points, bands at 8 k-points): 21 s on 16 vCPUs (AMD EPYC).", "r²SCAN single point with independent-particle optics (11 atoms, 120 k-points, 60-point k-mesh for the optics, 97 bands, k·p interpolation between the k-points): 67 s on 4 vCPUs (AMD EPYC).", "r²SCAN single point with independent-particle optics (11 atoms, 120 k-points, 1 k-point for the optics, 37 empty bands): 16 s on 4 vCPUs (AMD EPYC).", "Together these used 11 vCPU-minutes."]}}